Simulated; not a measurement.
{"formula": "Rb3Nb2AsSe11", "space_group": "Cc", "property": "each d shell's own U and V, and the gap and moments with them", "method": {"name": "linear response for U and V, starting from the crystal as relaxed in r²SCAN+rVV10", "program": "dft", "settings": {"element": "Nb"}, "run_in": "PBEsol+U+V", "as_run": ["The DFT code calculated U and V by linear response in PBEsol, without spin and with no atom moved, and repeated that until they were self-consistent."], "by_quantity": ["band gap: PBEsol with its own U and V"], "in_general": "U, the repulsion within a d shell, and V, that with the ligands' p shells, come from their occupations' response to shifted levels, self-consistently in PBEsol, on the ground state's structure and magnetic order. A U belongs to its functional and orbitals, here the 2+ ions'. Gaps missed measured ones by 0.7 eV on average. A 3d oxide's valence top can be falsely O p, as in LiCoO₂. The DFT code calculates the states, their responses and each U and V. Our own scripts take means, gaps and orbitals' shares from its outputs, and the middle of any V that it gives only as a range.", "caveats": ["U and V are calculated, but the orbitals on which they act were chosen here partly for giving gaps nearer to some measured ones, perhaps including this crystal's."]}, "notes": ["The DFT code calculated U and V by linear response in PBEsol, without spin and with no atom moved, and repeated that until they were self-consistent."], "structure": {"cell": {"a": 15.099, "b": 13.216, "c": 10.045, "beta": 99.97}, "sites": [["Rb", "4a", 0, 0.0676, 0], ["Rb", "4a", 0.1114, 0.4211, 0.7562], ["Rb", "4a", 0.2482, 0.0783, 0.6703], ["Nb", "4a", 0.1993, 0.2283, 0.2735], ["Nb", "4a", 0.3822, 0.2957, 0.0871], ["As", "4a", 0.4641, 0.1577, 0.8219], ["Se", "4a", 0.0334, 0.168, 0.6738], ["Se", "4a", 0.0882, 0.3101, 0.0775], ["Se", "4a", 0.1176, 0.343, 0.4311], ["Se", "4a", 0.1298, 0.0792, 0.3315], ["Se", "4a", 0.2028, 0.2056, 0.0145], ["Se", "4a", 0.296, 0.4635, 0.0263], ["Se", "4a", 0.3052, 0.4059, 0.2493], ["Se", "4a", 0.3307, 0.2514, 0.4792], ["Se", "4a", 0.3679, 0.1613, 0.2927], ["Se", "4a", 0.3948, 0.3198, 0.8294], ["Se", "4a", 0.3943, 0.1, 0.0102]], "relaxed_in": "r²SCAN+rVV10", "starting_structure": "a measured one from the Crystallography Open Database"}, "values": {"mean_U_by_linear_response_in_eV": 3.56, "mean_V_to_the_ligands_by_linear_response_in_eV": 0.43, "band_gap_by_PBEsol+U+V_in_eV": 1.27, "largest_moment_of_an_atom_by_PBEsol+U+V_in_μB": 0, "d_share_of_the_valence-band_top_by_PBEsol+U+V_in_%": 3}, "notes_on_the_results": {"notes": ["U: Nb1 3.54 and Nb2 3.58 eV. V: Nb–Se 0.64 eV at 2.35 Å and 0.31 eV at 2.93 Å, with 0.31 to 0.53 eV at lengths between.", "Raising the d levels of one Nb atom drives electrons out of its shell at 0.810 per eV with the potential held, and at 0.215 once the other electrons have responded, on average over the Nb atoms. U is roughly the difference of those two rates' reciprocals.", "Occupations of the natural d orbitals, out of 1: Nb1, 3.53 electrons, 0.41, 0.39 × 2, 0.30, 0.28 of each spin; Nb2, 3.50 electrons, 0.42, 0.40, 0.35, 0.31, 0.28 of each spin.", "Band gap: U and V give 1.27 eV, the same U alone gives 1.20 eV, and plain PBEsol gives 1.17 eV.", "Within 0.3 eV of the k-mesh's band edges, the valence band is 90% Se p and 3% Nb d, and the conduction band 57% Se p, 17% As p and 12% Nb d. Here d is counted on the 2+ ions' orbitals."]}, "run_times": {"this_calculation": ["PBEsol+U+V self-consistent Hubbard parameters by DFPT with ground states and bands (34 atoms, 2 k-points, 2-point q-mesh): 26 min on 60 vCPUs (AMD EPYC)."]}}